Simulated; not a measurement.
{"formula": "NbVMn2", "space_group": "Pmma", "property": "electric field gradients and quadrupole couplings", "method": {"name": "r²SCAN", "program": "dft", "known_error": "In our tests on 74 crystals, none a known magnet or with a U, 83 quadrupole couplings lay typically 10% from the measured ones, but small ones can be far off, and in four salts with nearly degenerate d orbitals Fe's Mössbauer splittings were mostly 1.6 to 3 times too large."}, "notes": ["The gradients are for atoms at rest. Vzz is the tensor's principal value of largest size. A coupling is the size of eQVzz/h, for the isotope's tabulated quadrupole moment Q (Stone, IAEA, INDC(NDS)-0833, 2021). A site's number counts its element's sites in the structure's order.", "The gradients are those of the magnetic state, whose order, uneven filling of the orbitals or slight distortion can give a site a gradient or an asymmetry that the structure's symmetry forbids. Where it makes a site's atoms differ, the largest is given. An NQR line leaves out the hyperfine field of that order, which would split it.", "The remaining notes are on the crystal's structure and ground state.", "r²SCAN can give a metal moments that are too large, or that the real one lacks, and can choose the wrong order."], "caution": "Some of these results are doubtful; see the notes after them.", "structure": {"cell": {"a": 4.297, "b": 3.038, "c": 8.782}, "sites": [["Nb", "2e", 0.25, 0, 0.1269], ["V", "2e", 0.25, 0, 0.6224], ["Mn", "2f", 0.25, 0.5, 0.3838], ["Mn", "2f", 0.25, 0.5, 0.8641]], "relaxed_in": "r²SCAN", "starting_structure": "a calculated one from the Alexandria database"}, "values": {"sites": {"Nb": {"Vzz_1e21_V_per_m2": 1.05, "asymmetry": 0.44, "Vzz_axis": "along b", "isotope": "93Nb", "quadrupole_coupling_size_MHz": 8.15, "highest_NQR_line_MHz": 1.34}, "V": {"Vzz_1e21_V_per_m2": 0.4, "asymmetry": 0.13, "isotope": "51V", "quadrupole_coupling_size_MHz": 0.503, "highest_NQR_line_MHz": 0.108}, "Mn1": {"Vzz_1e21_V_per_m2": -0.19, "asymmetry": 0.27, "isotope": "55Mn", "quadrupole_coupling_size_MHz": 1.5, "highest_NQR_line_MHz": 0.443}, "Mn2": {"Vzz_1e21_V_per_m2": -0.59, "asymmetry": 0.14, "isotope": "55Mn", "quadrupole_coupling_size_MHz": 4.69, "highest_NQR_line_MHz": 1.4}}}, "ground_state": {"method": "r²SCAN", "program": "dft", "energy_above_hull_meV_per_atom": 82, "magnetic_order": "ferrimagnetic"}, "notes_on_the_results": {"notes": ["By Löwdin's projections, Nb's d orbitals hold 4.45 electrons, and dxy + dx²−y² − (dxz + dyz)/2 − dz² is −0.03, with z along the axis of Vzz. These counts move charge from anions to cations, so they compare only between sites with like neighbours, and to about 0.03 electron. A positive imbalance makes Vzz more positive, but uneven p orbitals, which aren't counted, often outweigh it.", "At V, Mn1 and Mn2, a coarser mesh of k-points may change the gradient by up to a quarter, or by 0.04 × 10²¹ V/m² where it is small."]}, "run_times": {"this_property": ["r²SCAN single point with electric field gradients, 2 runs (8 atoms, spin-polarised): 63 s (1,632 k-points) and 3.4 min (3,458 k-points) on 16 vCPUs (Intel Xeon).", "r²SCAN single point (8 atoms, 792 k-points, spin-polarised): 41 s on 16 vCPUs (Intel Xeon).", "Together these used 82 vCPU-minutes."]}}